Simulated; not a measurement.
{"series": "The ions of WF₄₋ₙClₙ, in the gas", "what_changes": "the number of F ligands that Cl replaces, n", "about": "These values are gathered from the members' own records, and the series may have further members that aren't given here. A pair of members is compared in the methods that have both. The methods disagree on it if two put it in opposite orders, each by more than any stated margin, and it's otherwise too close to tell if one is within that margin. Signs are counted likewise. A percentage is null where the mean size is within the margin. Agreement between methods doesn't show that they're right.", "quantities": [{"quantity": "the vertical ionisation energy, in eV", "methods_and_checks": ["Single points in PySCF, in a triple-zeta basis with diffuse functions (quadruple zeta for CCSD(T)), on ωB97X-D3(BJ) structures, with a shared spin–orbit shift and, unless the value is vertical, zero-point energy. A member may never have been made. The check that follows covers only the members that are marked as within it. On 24 measured vertical ionisation energies of transition metals' compounds (d⁰ and d¹⁰ halides and oxides, metallocenes and two carbonyls), ωB97M-V is off by a mean of 0.22 eV (2.3%), which passes the limit of 5% that was set beforehand, as do its trends."], "members": [{"member": "WF4", "ωB97M-V": 10.1, "PBE0-D3(BJ)": 9.85, "r²SCAN-D4": 9.6, "B2GP-PLYP-D3(BJ)": 9.9, "CCSD(T)": 10.0}, {"member": "WF3Cl", "note": "The triplet of WF3Cl lies too close to its singlet to be sure of its spin.", "ωB97M-V": 9.55, "PBE0-D3(BJ)": 9.29, "r²SCAN-D4": 9.1, "B2GP-PLYP-D3(BJ)": 9.33, "CCSD(T)": 9.44}, {"member": "WF2Cl2", "ωB97M-V": 8.76, "PBE0-D3(BJ)": 8.65, "r²SCAN-D4": 8.42, "B2GP-PLYP-D3(BJ)": 8.5, "CCSD(T)": 8.59}, {"member": "WFCl3", "ωB97M-V": 8.62, "PBE0-D3(BJ)": 8.49, "r²SCAN-D4": 8.28, "B2GP-PLYP-D3(BJ)": 8.33, "CCSD(T)": 8.44}, {"member": "WCl4", "ωB97M-V": 8.52, "PBE0-D3(BJ)": 8.37, "r²SCAN-D4": 8.2, "B2GP-PLYP-D3(BJ)": 8.2, "CCSD(T)": 8.32}], "agreement": {"margin": 0.05, "all methods": {"on_each_member's_sign": {"agree": 5, "disagree": 0}, "on_each_pair's_order": {"agree": 10, "disagree": 0}}, "PBE0-D3(BJ) against ωB97M-V": {"on_each_member's_sign": {"agree": 5, "disagree": 0}, "on_each_pair's_order": {"agree": 10, "disagree": 0}, "mean_difference": -0.18, "mean_absolute_difference_as_percent_of_the_mean_size": 2.0, "mean_absolute_difference_in_changes_between_members_as_percent_of_their_mean_size": 10.3}, "r²SCAN-D4 against ωB97M-V": {"on_each_member's_sign": {"agree": 5, "disagree": 0}, "on_each_pair's_order": {"agree": 10, "disagree": 0}, "mean_difference": -0.39, "mean_absolute_difference_as_percent_of_the_mean_size": 4.3, "mean_absolute_difference_in_changes_between_members_as_percent_of_their_mean_size": 11.5}, "B2GP-PLYP-D3(BJ) against ωB97M-V": {"on_each_member's_sign": {"agree": 5, "disagree": 0}, "on_each_pair's_order": {"agree": 10, "disagree": 0}, "mean_difference": -0.258, "mean_absolute_difference_as_percent_of_the_mean_size": 2.8, "mean_absolute_difference_in_changes_between_members_as_percent_of_their_mean_size": 7.6}, "CCSD(T) against ωB97M-V": {"on_each_member's_sign": {"agree": 5, "disagree": 0}, "on_each_pair's_order": {"agree": 10, "disagree": 0}, "mean_difference": -0.152, "mean_absolute_difference_as_percent_of_the_mean_size": 1.7, "mean_absolute_difference_in_changes_between_members_as_percent_of_their_mean_size": 6.6}}}, {"quantity": "the adiabatic ionisation energy, in eV", "methods_and_checks": ["Single points in PySCF, in a triple-zeta basis with diffuse functions (quadruple zeta for CCSD(T)), on ωB97X-D3(BJ) structures, with a shared spin–orbit shift and, unless the value is vertical, zero-point energy. A member may never have been made. Each ion has the lowest form that any start reached. Other isomers weren't searched for, and may lie lower. The check that follows covers only the members that are marked as within it. On 23 measured adiabatic ionisation energies of transition metals' compounds (small oxides, carbonyls, Cp compounds and three monofluorides), ωB97M-V is off by a mean of 0.22 eV (2.9%), which passes the limit of 5% that was set beforehand, as do its trends."], "members": [{"member": "WF4", "ωB97M-V": 9.06, "PBE0-D3(BJ)": 8.81, "r²SCAN-D4": 8.69, "B2GP-PLYP-D3(BJ)": 8.96, "CCSD(T)": 9.1}, {"member": "WF3Cl", "note": "The triplet of WF3Cl lies too close to its singlet to be sure of its spin.", "ωB97M-V": 8.63, "PBE0-D3(BJ)": 8.37, "r²SCAN-D4": 8.32, "B2GP-PLYP-D3(BJ)": 8.49, "CCSD(T)": 8.64}, {"member": "WF2Cl2", "ωB97M-V": 8.31, "PBE0-D3(BJ)": 8.17, "r²SCAN-D4": 7.99, "B2GP-PLYP-D3(BJ)": 8.11, "CCSD(T)": 8.22}, {"member": "WFCl3", "ωB97M-V": 8.32, "PBE0-D3(BJ)": 8.17, "r²SCAN-D4": 8.01, "B2GP-PLYP-D3(BJ)": 8.08, "CCSD(T)": 8.21}, {"member": "WCl4", "ωB97M-V": 8.25, "PBE0-D3(BJ)": 8.09, "r²SCAN-D4": 7.96, "B2GP-PLYP-D3(BJ)": 7.98, "CCSD(T)": 8.13}], "agreement": {"margin": 0.05, "all methods": {"on_each_member's_sign": {"agree": 5, "disagree": 0}, "on_each_pair's_order": {"agree": 7, "disagree": 0, "too_close_to_tell": 3}}, "PBE0-D3(BJ) against ωB97M-V": {"on_each_member's_sign": {"agree": 5, "disagree": 0}, "on_each_pair's_order": {"agree": 9, "disagree": 0, "too_close_to_tell": 1}, "mean_difference": -0.192, "mean_absolute_difference_as_percent_of_the_mean_size": 2.3, "mean_absolute_difference_in_changes_between_members_as_percent_of_their_mean_size": 17.5}, "r²SCAN-D4 against ωB97M-V": {"on_each_member's_sign": {"agree": 5, "disagree": 0}, "on_each_pair's_order": {"agree": 7, "disagree": 0, "too_close_to_tell": 3}, "mean_difference": -0.32, "mean_absolute_difference_as_percent_of_the_mean_size": 3.8, "mean_absolute_difference_in_changes_between_members_as_percent_of_their_mean_size": 8.8}, "B2GP-PLYP-D3(BJ) against ωB97M-V": {"on_each_member's_sign": {"agree": 5, "disagree": 0}, "on_each_pair's_order": {"agree": 9, "disagree": 0, "too_close_to_tell": 1}, "mean_difference": -0.19, "mean_absolute_difference_as_percent_of_the_mean_size": 2.2, "mean_absolute_difference_in_changes_between_members_as_percent_of_their_mean_size": 22.7}, "CCSD(T) against ωB97M-V": {"on_each_member's_sign": {"agree": 5, "disagree": 0}, "on_each_pair's_order": {"agree": 9, "disagree": 0, "too_close_to_tell": 1}, "mean_difference": -0.054, "mean_absolute_difference_as_percent_of_the_mean_size": 0.9, "mean_absolute_difference_in_changes_between_members_as_percent_of_their_mean_size": 22.7}}}, {"quantity": "the adiabatic electron affinity, in eV", "methods_and_checks": ["Single points in PySCF, in a triple-zeta basis with diffuse functions (quadruple zeta for CCSD(T)), on ωB97X-D3(BJ) structures, with a shared spin–orbit shift and, unless the value is vertical, zero-point energy. A member may never have been made. Each ion has the lowest form that any start reached. Other isomers weren't searched for, and may lie lower. The check that follows covers only the members that are marked as within it. On 36 measured adiabatic electron affinities of transition metals' compounds (mostly oxides and carbonyls, with only two halides), ωB97M-V is off by a mean of 0.20 eV (9.8%), which passes the limit of 12% that was set beforehand, as do its trends."], "members": [{"member": "WF4", "ωB97M-V": 2.03, "PBE0-D3(BJ)": 1.99, "r²SCAN-D4": 1.92, "B2GP-PLYP-D3(BJ)": 1.99, "CCSD(T)": 2.05}, {"member": "WF3Cl", "note": "The triplet of WF3Cl lies too close to its singlet to be sure of its spin.", "ωB97M-V": 2.38, "PBE0-D3(BJ)": 2.28, "r²SCAN-D4": 2.12, "B2GP-PLYP-D3(BJ)": 2.32, "CCSD(T)": 2.4}, {"member": "WF2Cl2", "ωB97M-V": 2.61, "PBE0-D3(BJ)": 2.34, "r²SCAN-D4": 2.33, "B2GP-PLYP-D3(BJ)": 2.53, "CCSD(T)": 2.67}, {"member": "WFCl3", "ωB97M-V": 2.31, "PBE0-D3(BJ)": 2.19, "r²SCAN-D4": 2.09, "B2GP-PLYP-D3(BJ)": 2.17, "CCSD(T)": 2.34}, {"member": "WCl4", "ωB97M-V": 2.3, "PBE0-D3(BJ)": 2.12, "r²SCAN-D4": 1.97, "B2GP-PLYP-D3(BJ)": 2.1, "CCSD(T)": 2.26}], "agreement": {"margin": 0.05, "all methods": {"on_each_member's_sign": {"agree": 5, "disagree": 0}, "on_each_pair's_order": {"agree": 7, "disagree": 0, "too_close_to_tell": 3}}, "PBE0-D3(BJ) against ωB97M-V": {"on_each_member's_sign": {"agree": 5, "disagree": 0}, "on_each_pair's_order": {"agree": 9, "disagree": 0, "too_close_to_tell": 1}, "mean_difference": -0.142, "mean_absolute_difference_as_percent_of_the_mean_size": 6.1, "mean_absolute_difference_in_changes_between_members_as_percent_of_their_mean_size": 43.5}, "r²SCAN-D4 against ωB97M-V": {"on_each_member's_sign": {"agree": 5, "disagree": 0}, "on_each_pair's_order": {"agree": 7, "disagree": 0, "too_close_to_tell": 3}, "mean_difference": -0.24, "mean_absolute_difference_as_percent_of_the_mean_size": 10.3, "mean_absolute_difference_in_changes_between_members_as_percent_of_their_mean_size": 40.3}, "B2GP-PLYP-D3(BJ) against ωB97M-V": {"on_each_member's_sign": {"agree": 5, "disagree": 0}, "on_each_pair's_order": {"agree": 9, "disagree": 0, "too_close_to_tell": 1}, "mean_difference": -0.104, "mean_absolute_difference_as_percent_of_the_mean_size": 4.5, "mean_absolute_difference_in_changes_between_members_as_percent_of_their_mean_size": 32.3}, "CCSD(T) against ωB97M-V": {"on_each_member's_sign": {"agree": 5, "disagree": 0}, "on_each_pair's_order": {"agree": 9, "disagree": 0, "too_close_to_tell": 1}, "mean_difference": 0.018, "mean_absolute_difference_as_percent_of_the_mean_size": 1.5, "mean_absolute_difference_in_changes_between_members_as_percent_of_their_mean_size": 16.9}}}, {"quantity": "the peak of the total cross section for ionisation by electrons, in Å²", "methods_and_checks": ["The binary-encounter-Bethe (BEB) model, on PySCF's Hartree–Fock orbitals with its threshold moved to DFT's ionisation energy, or on G₀W₀'s levels from ωB97X-D3(BJ). Both have core potentials beyond Ne. On 1 measured peak cross section of a transition metal's compound, BEB on Hartree–Fock's levels is off by 0.30 Å² (2.0%), but that is too few to judge."], "members": [{"member": "WF4", "BEB on Hartree–Fock's levels": 7.43, "BEB on G₀W₀'s levels": 9.02}, {"member": "WF3Cl", "note": "The triplet of WF3Cl lies too close to its singlet to be sure of its spin.", "BEB on Hartree–Fock's levels": 9.38, "BEB on G₀W₀'s levels": 11.1}, {"member": "WF2Cl2", "BEB on Hartree–Fock's levels": 11.7, "BEB on G₀W₀'s levels": 13.6}, {"member": "WFCl3", "BEB on Hartree–Fock's levels": 13.8, "BEB on G₀W₀'s levels": 16.0}, {"member": "WCl4", "BEB on Hartree–Fock's levels": 16.0, "BEB on G₀W₀'s levels": 18.6}], "agreement": {"BEB on G₀W₀'s levels against BEB on Hartree–Fock's levels": {"on_each_member's_sign": {"agree": 5, "disagree": 0}, "on_each_pair's_order": {"agree": 10, "disagree": 0}, "mean_difference": 2.0, "mean_absolute_difference_as_percent_of_the_mean_size": 17.2, "mean_absolute_difference_in_changes_between_members_as_percent_of_their_mean_size": 11.6}}}, {"quantity": "the mean static electronic polarisability, in Å³", "methods_and_checks": ["ωB97M-V without its VV10 term, in PySCF, with all electrons in x2c-TZVPPall and diffuse functions. The polarisability is the electronic part alone, from the dipole in small static fields. The check that follows covers only the members that are marked as within it. On 16 measured polarisabilities (of hydrides, halides, three metallocenes and OsO4), ωB97M-V is off by a mean of 0.31 Å³ (3.6%), which passes the limit of 6% that was set beforehand, as do its trends."], "members": [{"member": "WF4", "ωB97M-V": 6.34}, {"member": "WF3Cl", "note": "The triplet of WF3Cl lies too close to its singlet to be sure of its spin.", "ωB97M-V": 8.41}, {"member": "WF2Cl2", "ωB97M-V": 10.3}, {"member": "WFCl3", "ωB97M-V": 12.7}, {"member": "WCl4", "ωB97M-V": 15.3}]}]}